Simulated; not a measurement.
{"formula": "CoSb2S2O4F12", "space_group": "P-1", "property": "Raman spectrum", "method": {"name": "harmonic modes at Γ, from force constants by displacements in r²SCAN+U+rVV10", "program": "The DFT code, with our own scripts for the modes and their symmetries", "known_error": "In our tests on 11 magnets with a gap, ten of them with a U, half of 62 measured Raman lines were met within 1.2%, and nine in ten within 3.8%."}, "notes": ["Only a few kinds of bond are examined in naming a mode's motion, so it may also stretch others.", "At third order the DFT code takes a magnet only in a GGA without a U, whose gap is usually far too narrow, and the response may then be several times too large.", "Scattering by magnons is left out.", "The values leave out spin–orbit coupling.", "The remaining notes are on the crystal's structure and ground state.", "In our tests on five chlorides and bromides, the gap in r²SCAN with a U was up to 1.5 eV too narrow. We have tested no fluoride, whose gap may be several eV too narrow.", "r²SCAN+U+rVV10 can choose the wrong magnetic order, or give one to a crystal that really has none."], "caution": "Some of these results are doubtful; see the notes after them.", "values": {"lines_allowed_by_symmetry": 30, "strongest_line_cm-1": null, "strongest_line_percent_of_area": null, "strongest_line_efficiency_1e-9_per_cm_per_sr": null, "total_efficiency_1e-9_per_cm_per_sr": null, "lines": [{"frequency_cm-1": 41, "symmetry": "Ag", "kinetic_energy_and_motion": "Sb 46%, F 37%"}, {"frequency_cm-1": 54, "symmetry": "Ag", "kinetic_energy_and_motion": "F 66%"}, {"frequency_cm-1": 62, "symmetry": "Ag", "kinetic_energy_and_motion": "F 38%, S 28%, O 26%"}, {"frequency_cm-1": 66, "symmetry": "Ag", "kinetic_energy_and_motion": "F 41%, Sb 31%, O 18%"}, {"frequency_cm-1": 77, "symmetry": "Ag", "kinetic_energy_and_motion": "F 46%, Sb 26%, O 25%"}, {"frequency_cm-1": 91, "symmetry": "Ag", "kinetic_energy_and_motion": "O 46%, F 23%, S 22%"}, {"frequency_cm-1": 105, "symmetry": "Ag", "kinetic_energy_and_motion": "F 76%"}, {"frequency_cm-1": 116, "symmetry": "Ag", "kinetic_energy_and_motion": "O 47%, F 39%"}, {"frequency_cm-1": 125, "symmetry": "Ag", "kinetic_energy_and_motion": "F 44%, O 23%, S 22%"}, {"frequency_cm-1": 143, "symmetry": "Ag", "kinetic_energy_and_motion": "F 43%, O 28%, S 28%"}, {"frequency_cm-1": 174, "symmetry": "Ag", "kinetic_energy_and_motion": "F 94%"}, {"frequency_cm-1": 187, "symmetry": "Ag", "kinetic_energy_and_motion": "F 90%"}, {"frequency_cm-1": 205, "symmetry": "Ag", "kinetic_energy_and_motion": "O 45%, F 35%, S 16%; turns SO₂ groups"}, {"frequency_cm-1": 225, "symmetry": "Ag", "kinetic_energy_and_motion": "F 70%, O 21%"}, {"frequency_cm-1": 252, "symmetry": "Ag", "kinetic_energy_and_motion": "F 52%, Sb 20%, O 18%"}, {"frequency_cm-1": 256, "symmetry": "Ag", "kinetic_energy_and_motion": "F 59%, O 21%"}, {"frequency_cm-1": 272, "symmetry": "Ag", "kinetic_energy_and_motion": "F 78%"}, {"frequency_cm-1": 276, "symmetry": "Ag", "kinetic_energy_and_motion": "F 89%"}, {"frequency_cm-1": 280, "symmetry": "Ag", "kinetic_energy_and_motion": "F 78%"}, {"frequency_cm-1": 295, "symmetry": "Ag", "kinetic_energy_and_motion": "F 83%"}, {"frequency_cm-1": 322, "symmetry": "Ag", "kinetic_energy_and_motion": "F 84%"}, {"frequency_cm-1": 498, "symmetry": "Ag", "kinetic_energy_and_motion": "F 97%; stretches Sb–F"}, {"frequency_cm-1": 529, "symmetry": "Ag", "kinetic_energy_and_motion": "O 66%, S 22%; bends SO₂ groups"}, {"frequency_cm-1": 571, "symmetry": "Ag", "kinetic_energy_and_motion": "F 89%; stretches Sb–F"}, {"frequency_cm-1": 622, "symmetry": "Ag", "kinetic_energy_and_motion": "F 92%; stretches Sb–F"}, {"frequency_cm-1": 646, "symmetry": "Ag", "kinetic_energy_and_motion": "F 84%, Sb 16%; stretches Sb–F"}, {"frequency_cm-1": 666, "symmetry": "Ag", "kinetic_energy_and_motion": "F 87%; stretches Sb–F"}, {"frequency_cm-1": 688, "symmetry": "Ag", "kinetic_energy_and_motion": "F 77%, Sb 23%; stretches Sb–F"}, {"frequency_cm-1": 1137, "symmetry": "Ag", "kinetic_energy_and_motion": "O 74%, S 25%; stretches S–O symmetrically"}, {"frequency_cm-1": 1319, "symmetry": "Ag", "kinetic_energy_and_motion": "O 60%, S 39%; stretches S–O antisymmetrically"}], "optical_modes_by_where_symmetry_allows_them": {"Raman": "30Ag", "infrared": "30Au"}}, "structure": {"cell": {"a": 4.913, "b": 7.674, "c": 8.28, "alpha": 97.97, "beta": 90.69, "gamma": 97.92}, "sites": [["Co", "1a", 0, 0, 0], ["Sb", "2i", 0.4656, 0.7628, 0.2372], ["S", "2i", -0.0267, 0.6782, 0.7018], ["O", "2i", 0.1055, 0.7928, 0.8458], ["O", "2i", 0.2958, 0.2891, 0.342], ["F", "2i", 0.1957, 0.9132, 0.1896], ["F", "2i", 0.2639, 0.7022, 0.417], ["F", "2i", 0.2575, 0.5743, 0.1], ["F", "2i", 0.2641, 0.3805, 0.734], ["F", "2i", 0.3274, 0.0396, 0.6395], ["F", "2i", 0.3522, 0.1632, 0.9553]], "relaxed_in": "r²SCAN+U+rVV10 (U = 2.3 eV on Co)", "starting_structure": "a measured one from the Crystallography Open Database"}, "ground_state": {"method": "r²SCAN+U+rVV10", "program": "dft", "energy_above_hull_meV_per_atom": 20, "magnetic_order": "ferromagnetic", "kind_of_order_is_decided_in_this_method": false}, "notes_on_the_results": {"notes": ["The run for the Raman lines' strengths gave no result.", "In its harmonic spectrum, by frozen waves, a mode at Γ or on the zone's boundary is too soft, beside the calculation's noise, to be sure of its frequency or that it's real.", "The remaining notes are on the crystal's structure and ground state.", "Its volume ends 7% smaller than in the measured structure from which it began. The calculation leaves out thermal and zero-point expansion.", "The magnetic order is undecided, since the lowest states are too close to rank with confidence."]}, "run_times": {"this_property": ["r²SCAN+U+rVV10 finite-difference Γ-point phonons with their ground state (21 atoms, 36 k-points, spin-polarised): 2.4 h on 16 vCPUs (AMD EPYC).", "PBEsol single point (21 atoms, 36 k-points, spin-polarised): 41 s on 4 vCPUs (Intel Xeon).", "PBEsol DFPT Raman tensors and χ⁽²⁾ with their ground state (21 atoms, 45 k-points, 96-point k-mesh for the field's response in a reduced basis, spin-polarised): 36 min on 16 vCPUs (AMD EPYC).", "Together these used 47 vCPU-hours."]}}